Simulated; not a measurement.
{"formula": "MgO", "space_group": "Fm-3m", "property": "Bader charges", "method": {"name": "r²SCAN, with Bader's analysis of the density", "program": "our DFT code", "known_error": "In our tests on over 100 crystals, our DFT code's and VASP's mean charges of an element differed by 0.01 e in the median, and by about 0.3 e at most, in perchlorates, where our DFT code's match a calculation with all the electrons."}, "notes": ["A Bader charge is not an oxidation state: in a salt it's usually smaller, and in an alloy it also counts how the atoms share the space.", "Our own script averages the atoms' charges, and gives any maximum of the density on a bond between two like atoms of a non-metal or metalloid to those atoms.", "The remaining notes are on the crystal's structure and ground state.", "The gap in r²SCAN is typically 20 to 30% too narrow, by our tests."], "caution": "The crystal's structure or ground state is in some doubt; see the notes after the results.", "structure": {"cell": {"a": 4.204}, "sites": [["Mg", "4a", 0, 0, 0], ["O", "4b", 0.5, 0.5, 0.5]], "relaxed_in": "r²SCAN", "starting_structure": "a measured one from the Crystallography Open Database"}, "values": {"mean_charges_e": {"Mg": 1.74, "O": -1.74}, "mean_basin_volumes_Å3": {"Mg": 4.5, "O": 14.1}}, "ground_state": {"method": "r²SCAN", "program": "our DFT code", "energy_above_hull_meV_per_atom": 0, "magnetic_order": "none"}, "notes_on_the_results": {"notes": ["The remaining notes are on the crystal's structure and ground state.", "Learned potentials relaxed some other structures of this formula and put them higher, and DFT didn't calculate them, so one may still be lower."]}, "run_times": {"this_property": ["Our DFT code, r²SCAN single point with Bader charges (2 atoms, 2,000 k-points): 1 s on 4 vCPUs (Intel Xeon)."]}}